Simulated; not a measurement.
{"material": "amorphous Ge₃₃As₉Te₅₈", "nominal_atomic_percent": {"As": 9.0, "Ge": 33.0, "Te": 58.0}, "how_its_cells_were_made": "A learned potential (a NEP) cooled 6 melts of about 99 atoms (starting temperature 1200 K) at 0.7 K/ps, under 0.3 GPa, and another, PET-MAD, annealed them. VASP, in r²SCAN+rVV10 without spin, then relaxed each glass's atoms and volume at 0 K. The melts were cooled under a load, which was chosen to bring six trial glasses near their measured densities. So fast a quench leaves more disorder than a real glass has, and the composition may really crystallise or unmix.", "cell": "Number 2 of 6. One cell's values scatter about the glass's.", "atoms_in_the_cell": {"As": 10, "Ge": 33, "Te": 58}, "structure": {"method": "A learned potential's quench, last relaxed in r²SCAN+rVV10 by our DFT code.", "cubic_cell_side_angstrom": 14.887, "positions_angstrom": {"As": [[5.7, 6.8, 13.8], [6.82, 4.45, 3.76], [12.19, 5.68, 8.12], [8.99, 7.12, 10.66], [7.38, 10.28, 5.27], [10.78, 14.25, 0.62], [12.57, 5.86, 2.06], [1.08, 9.39, 2.46], [12.77, 7.2, 4.15], [6.5, 12.53, 5.7]], "Ge": [[7.34, 13.77, 8.32], [14.27, 12.07, 7.36], [2.0, 8.61, 7.71], [9.78, 6.14, 8.48], [2.21, 7.16, 3.76], [12.58, 7.1, 10.13], [13.14, 12.29, 12.76], [11.29, 0.55, 13.41], [8.26, 9.68, 7.48], [0.09, 6.83, 5.17], [7.83, 8.15, 2.24], [10.81, 14.79, 4.12], [13.85, 6.1, 13.42], [8.07, 12.02, 12.07], [0.74, 8.67, 0.13], [14.09, 10.12, 11.72], [3.99, 0.71, 2.0], [5.36, 5.34, 10.43], [6.13, 5.91, 8.08], [1.08, 0.66, 10.18], [8.61, 4.3, 2.12], [4.31, 6.26, 6.37], [9.03, 11.21, 0.59], [11.63, 13.93, 6.27], [0.5, 4.16, 9.94], [1.9, 12.47, 14.8], [9.61, 11.04, 4.49], [2.96, 13.61, 5.28], [3.24, 13.81, 7.8], [10.93, 3.44, 11.33], [6.51, 9.23, 13.72], [4.75, 4.67, 2.41], [5.15, 1.02, 10.35]], "Te": [[3.23, 4.56, 4.67], [11.71, 11.32, 6.18], [11.88, 11.91, 0.2], [7.69, 5.03, 11.55], [3.67, 2.99, 0.72], [2.31, 2.21, 8.21], [4.93, 1.11, 7.68], [1.09, 12.04, 2.35], [6.09, 1.11, 3.48], [7.93, 1.84, 1.34], [9.47, 2.4, 13.63], [11.94, 9.6, 10.13], [1.89, 0.46, 3.56], [8.9, 13.22, 3.2], [3.64, 8.74, 5.57], [13.14, 8.62, 14.25], [6.5, 8.36, 8.95], [5.04, 11.8, 7.81], [0.23, 4.49, 6.4], [13.53, 9.55, 3.3], [9.82, 0.44, 7.72], [9.47, 1.86, 5.32], [4.36, 3.2, 11.54], [5.54, 11.01, 12.1], [11.61, 13.9, 11.32], [9.09, 9.55, 13.22], [10.94, 4.18, 3.39], [8.04, 13.49, 14.36], [0.16, 13.99, 13.49], [14.39, 8.54, 7.14], [1.29, 6.12, 14.76], [13.95, 14.72, 7.05], [10.19, 9.12, 2.75], [0.11, 6.74, 11.02], [10.17, 8.07, 6.76], [2.59, 6.15, 8.37], [12.8, 2.78, 13.31], [11.08, 6.09, 12.11], [1.33, 11.53, 5.67], [7.45, 14.8, 10.86], [0.56, 11.97, 9.86], [2.59, 10.11, 9.75], [0.64, 2.75, 12.27], [8.15, 4.37, 7.5], [13.79, 2.86, 4.56], [3.25, 14.42, 11.25], [6.35, 10.18, 1.32], [8.9, 11.65, 9.12], [4.24, 13.7, 0.12], [12.84, 3.41, 9.24], [8.65, 6.38, 0.47], [2.39, 10.15, 13.61], [12.65, 0.39, 2.42], [14.75, 4.39, 2.34], [4.39, 7.05, 1.26], [4.69, 12.3, 3.81], [4.0, 7.14, 11.8], [6.95, 6.95, 4.38]]}}, "density": {"method": "The volume that VASP's r²SCAN+rVV10 gave after the learned potential's quench.", "known_error": "It was about 4% under the measured density in 32 chalcogenide glasses and films.", "g_per_cm3": 5.31}, "thermal_conductivity": {"method": "Calculated by the harmonic theory of Allen and Feldman, in r²SCAN+rVV10 without spin, by our plane-wave PAW DFT code. That relaxed the cell's atoms again at its volume, to 0.003 eV/Å, and found its force constants by perturbation theory, at 300 eV and Γ. They were interpolated to 4×4×4 wavevectors. The long-ranged forces of the Born charges are left out in this cell, where the filled and empty levels at that k-point, which may be a defect's, lie within 0.5 eV, and the levels there are smeared by 0.05 eV. A mode's diffusivity sums its couplings to the others by the heat flux, and we gave that sum's delta function a Gaussian's standard deviation of 0.3 meV, which is four spacings of the lower half of the modes. The modes have Bose–Einstein statistics, and the structure is frozen at every temperature. Anharmonicity, the long free paths of sound waves, any electrons' heat and a film's interfaces are left out.", "known_error": "It usually reads low, and it failed its check on changes. For about 35 chalcogenide glasses and films at room temperature, it gave a median of about 0.75 of the measured value, and 0.6 to 1.15 for eight in ten. Most bulk selenides read about 0.7, as did Ge₂Sb₂Te₅, the best-measured film, while one laboratory's films and two Te-rich glasses mostly read high. It followed the changes among bulk Ge–Ga–Se glasses, but among like tellurides it did worse than assuming none. Other temperatures are unchecked, and many such glasses soften or crystallise below 600 K.", "at_300_k_w_per_m_k": 0.137, "along_x_y_and_z_at_300_k_w_per_m_k": [0.145, 0.135, 0.132], "by_temperature_w_per_m_k": {"100 K": 0.129, "150 K": 0.134, "200 K": 0.136, "250 K": 0.137, "300 K": 0.137, "400 K": 0.138, "500 K": 0.138, "600 K": 0.138}}, "run_times": ["r²SCAN+rVV10 relaxation, perturbation theory and Allen–Feldman sums in our DFT code (101 atoms): 2,773 s on 16 vCPUs (AMD EPYC)."]}